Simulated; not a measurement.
{"formula": "Zn4MnSe5", "space_group": "I-4", "property": "band gap and magnetic moments under pressure", "method": {"name": "r²SCAN+rVV10, from cells of slightly less and more volume with the shape and atoms relaxed, at 0 K", "program": "dft", "known_error": "In our tests of r²SCAN on nine mostly stiff crystals without moments, the gap's dE/d ln V was on average 1.0 eV from the measured one and its dE/dP 7 meV per GPa, though a soft crystal's error per GPa can be many times that, and those tests say nothing of a magnet's slopes."}, "notes": ["The remaining notes are on the crystal's structure and ground state.", "Without a U, the gap in r²SCAN+rVV10 of a compound with moments on an open d shell can be several times too narrow.", "r²SCAN+rVV10 can choose the wrong magnetic order, or give one to a crystal that really has none."], "structure": {"cell": {"a": 8.979, "c": 5.685}, "sites": [["Zn", "8g", 0.0998, 0.3022, 0.5007], ["Mn", "2a", 0, 0, 0], ["Se", "2c", 0, 0.5, 0.25], ["Se", "8g", 0.1027, 0.7962, 0.7425]], "relaxed_in": "r²SCAN+rVV10", "starting_structure": "a guess, made by putting other elements into a structure that a learned potential had relaxed, and scaling its cell"}, "values": {"gap_slope_with_pressure_meV_per_GPa": 58.3, "gap_slope_with_log_volume_eV": -3.8, "least_direct_gap_slope_with_log_volume_eV": -3.8, "log_moment_slope_with_log_volume": 0.07, "hydrostatic_bulk_modulus_GPa": 65.2}, "ground_state": {"method": "r²SCAN+rVV10", "program": "dft", "energy_above_hull_meV_per_atom": 14, "band_gap_eV": 1.96, "magnetic_order": "antiferromagnetic"}, "notes_on_the_results": {"notes": ["With 2% less and more volume (steps of 0.02 in ln V), and the shape and atoms relaxed, in the same magnetic order, the pressure changes by +1.36 and −1.25 GPa, which is a bulk modulus of 65.2 GPa. Each 1% of volume changes a by 0.34% and c by 0.32%.", "The r²SCAN+rVV10 gap changes by +77 meV when squeezed and by −75 meV when stretched, so dE/d ln V is −3.80 eV and dE/dP is 58.3 meV per GPa.", "The gap stays direct, so the least direct gap has nearly the same slope.", "The integral of the spin density's size, which is 0.50 μB per atom, changes by −0.13% when squeezed and by +0.13% when stretched, so d ln m/d ln V is 0.07."]}, "run_times": {"this_property": ["r²SCAN+rVV10 relaxation in a fixed cell, 5 runs (20 atoms, 90 k-points, spin-polarised): from 14 s (2 steps) to 49 s (3 steps) on 16 vCPUs, summing to 2.3 min.", "r²SCAN+rVV10 single point with band energies, 3 runs (20 atoms, 90 k-points, bands at 34 k-points, spin-polarised): 27 to 49 s each on 16 vCPUs (Intel Xeon), summing to 1.8 min.", "Together these used 66 vCPU-minutes."]}}